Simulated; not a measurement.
{"formula": "Ca4PdN2", "space_group": "Cmcm", "property": "doping limits", "method": {"name": "r²SCAN supercells of the charged native defects, at one k-point, corrected for their size, and set against HSE06's band edges", "program": "VASP 6.6.1, with our DFT code for the band edges and the permittivity, and pydefect 0.10.1 for the correction", "known_error": "Where two crystals' limits differed by 0.75 eV or more, the one with the lower value had reached the higher measured carrier density in 26 of 26 p-type pairs, mostly against three oxides, and 36 of 47 n-type ones, and in wide gaps the limits can be too hopeful by 0.7 eV or more."}, "notes": ["The limits are from vacancies of Ca, Pd and N; interstitial Ca, Pd and N; the antisites Ca on Pd, Ca on N, Pd on Ca, Pd on N, N on Ca and N on Pd. Net charges are in brackets, with any spin. The elements' usual charges are no guide here, so each is taken with its electrons paired at growing charges of both signs, up to one that is too great for it, and beyond 4 only as far as its ions' full charges lead. One that involves only Ca keeps its usual charge, though. Unpaired electrons are tried where one of those states has a level for them. A listed state needn't be the defect's stable one anywhere in the gap, and at a high charge may include carriers that the host traps beside it. A defect that rebuilds its bonds in a way that wasn't calculated may cost less, which would make a limit too hopeful. The supercell has 70 atoms, and its images lie 11.0 Å apart. There, at one mean-value k-point, away from Γ, VASP relaxed 147 defect structures with PBEsol, and then, with r²SCAN, each defect's best at each charge that it held. A relaxation stops, often at its first step in the second functional, once it is predicted to gain under 4 meV more in the first or 8 meV in the second, and that gain is counted. One that runs out of steps may have up to 50 meV left. The size correction (after Kumagai and Oba) uses a static permittivity of 20 to 34 by axis.", "A limit is the Fermi level at which the first of these native defects costs nothing, and says nothing of whether a dopant dissolves or is shallow."], "caution": "Some of these results are doubtful; see the notes after them.", "structure": {"cell": {"a": 3.675, "b": 12.082, "c": 12.311}, "sites": [["Ca", "4a", 0, 0, 0], ["Ca", "4c", 0, 0.4398, 0.25], ["Ca", "8f", 0, 0.2617, 0.5999], ["Pd", "4c", 0, 0.1223, 0.25], ["N", "8f", 0, 0.3637, 0.0697]], "relaxed_in": "r²SCAN", "starting_structure": "a calculated one from the Alexandria database"}, "values": {"host_band_gap_eV": 0.76, "p_type_limit_above_valence_band_eV": 0.55, "n_type_limit_below_conduction_band_eV": -0.32, "growth_for_these_limits": "the only one that competing phases leave"}, "ground_state": {"method": "r²SCAN", "program": "our DFT code", "energy_above_hull_meV_per_atom": 66, "magnetic_order": "none"}, "notes_on_the_results": {"notes": ["Aligned by the mean electrostatic potential, HSE06's valence-band top lies 0.01 eV below r²SCAN's, and its conduction-band bottom 0.02 eV above r²SCAN's, whose gap is 0.73 eV with the supercell's settings. The chemical potentials are bounded by the crystal's competing phases, calculated in our DFT code with r²SCAN at 0 K, and by N₂ at 1000 K and 1 bar, with free energies from CODATA and the NIST-JANAF tables. Any lower form of its own formula is ignored. These energies put the crystal 66 meV per atom above its competing phases of other formulas, so it is taken as level with them, which narrows the chemical potentials' range or fixes them. No growth is in equilibrium with so unstable a crystal. Its own atoms' chemical potentials are on average 0.07 eV higher than those that are used, and one element's may be many times that, which could shift a limit either way.", "p-type limit: 0.55 eV, counted from the valence-band top into the gap. With the Fermi level there, the Pd vacancy (+, spin 1/2) costs nothing. This is with chemical potentials, counted from the elements at 0 K, of −0.62 eV for Ca, −0.76 eV for Pd and −1.45 eV for N, in equilibrium with solid Ca₂N from the Materials Project, solid Ca₃N₂ from the Materials Project and solid CaPd₂ from the Materials Project.", "In that growth, with the Fermi level at the valence-band top, the formation energies, in the order in which the donors would pin it, are −0.55 eV for the Pd vacancy (+, spin 1/2), −0.33 eV for the N vacancy (+), −0.65 eV for the N vacancy (2+, spin 1/2), −0.54 eV for the Pd vacancy (2+), −0.38 eV for the N vacancy (3+), 0.75 eV for Ca on Pd (3+, spin 1/2), 1.05 eV for Ca on Pd (4+), 0.29 eV for Pd on N (+), 1.25 eV for Ca on N (4+, spin 1/2), 1.15 eV for Ca on N (3+), 1.92 eV for Ca on N (5+), 0.88 eV for interstitial Ca (2+), 1.22 eV for Ca on Pd (2+), 1.50 eV for Ca on N (2+, spin 1/2), 2.38 eV for interstitial N (3+), 3.17 eV for N on Ca (3+), 2.42 eV for interstitial N (2+, spin 1/2), 1.28 eV for interstitial N (+, spin 1), 2.91 eV for N on Ca (2+, spin 1/2), 1.55 eV for interstitial Pd (+, spin 1/2), 1.77 eV for Ca on Pd (+, spin 1/2), 1.83 eV for Pd on Ca (+, spin 1/2), 2.09 eV for Ca on N (+) and 3.37 eV for N on Ca (+). Where a defect costs more at a greater charge, by these energies it never takes that charge with the Fermi level in the gap. Around the Pd vacancy (+, spin 1/2), its 8 nearest Ca (at first 2.87 to 3.41 Å away) move about 0.05 Å outwards.", "n-type limit: −0.32 eV, counted from the conduction-band bottom into the gap, and so inside the band. Only with the Fermi level there would N on Pd (−) cost nothing. This is in the same growth.", "In that growth, with the Fermi level at the conduction-band bottom, the formation energies, in the order in which the acceptors would pin it, are 0.32 eV for N on Pd (−), 0.98 eV for Pd on Ca (2−), 2.45 eV for interstitial Pd (3−, spin 1/2), 2.05 eV for the Ca vacancy (2−), 1.07 eV for interstitial N (−), 2.24 eV for interstitial Pd (2−, spin 1), 1.24 eV for Pd on Ca (−, spin 1/2), 4.20 eV for N on Ca (3−), 3.39 eV for N on Ca (2−, spin 1/2), 2.25 eV for interstitial Pd (−, spin 1/2), 2.36 eV for the Ca vacancy (−, spin 1/2) and 3.52 eV for N on Ca (−). Where a defect costs more at a greater charge, by these energies it never takes that charge with the Fermi level in the gap. N on Pd (−) has 8 Ca at 2.43 to 3.42 Å, where Pd had 8 Ca at 2.87 to 3.41 Å.", "The Pd vacancy (4+), the Pd vacancy (3+), interstitial Pd (2+), Pd on Ca (2+), Pd on N (3+), Pd on N (2+) and N on Pd (+) are left out, since each doesn't hold that charge here, and takes electrons from the valence band or from distant atoms. The Pd vacancy (2−), the Pd vacancy (−), the N vacancy (−), interstitial Pd (4−), interstitial N (3−), interstitial N (2−), Ca on Pd (2−), Ca on Pd (−), Ca on N (−), Pd on Ca (4−), Pd on Ca (3−), Pd on N (−), N on Ca (5−), N on Ca (4−), N on Pd (3−) and N on Pd (2−) are left out, since each doesn't hold that charge here, and gives electrons to the conduction band or to distant atoms. A hole or an electron in a wide orbital that is made of a band's own states is taken to move with that band's edge from r²SCAN to HSE06. The formation energies above include that change, which is 0.03 eV for the Pd vacancy (2+), 0.03 eV for the N vacancy (3+), 0.03 eV for Ca on Pd (2+), 0.03 eV for Ca on Pd (4+), 0.03 eV for Ca on Pd (+, spin 1/2), 0.03 eV for Ca on N (+), 0.03 eV for Ca on N (5+), 0.02 eV for Ca on N (2+, spin 1/2), 0.01 eV for Ca on N (4+, spin 1/2), 0.03 eV for Pd on Ca (+, spin 1/2), 0.02 eV for interstitial Pd (2−, spin 1), 0.05 eV for interstitial Pd (3−, spin 1/2), 0.01 eV for Pd on Ca (−, spin 1/2) and 0.02 eV for N on Ca (2−, spin 1/2).", "The remaining notes are on the crystal's structure and ground state.", "At its size, the gap in r²SCAN is typically 20 to 40% too narrow, by our tests, and can be under half the real one."]}, "run_times": {"this_property": ["Our DFT code, r²SCAN single point (14 atoms, 40 k-points): 12 s on 4 vCPUs (Intel Xeon).", "Our DFT code, HSE06 single point with band energies (14 atoms, 96 k-points, bands at 3 k-points): 3.8 min on 16 vCPUs (AMD EPYC).", "Our DFT code, HSE06 single point (14 atoms, 96 k-points): 2.5 min on 16 vCPUs (Intel Xeon).", "Our DFT code, r²SCAN single point with band energies (14 atoms, 96 k-points, bands at 4 k-points): 19 s on 4 vCPUs (Intel Xeon).", "Our DFT code, r²SCAN DFPT Γ-point phonons, permittivity and Born charges with their ground state (14 atoms, 80 k-points, 270-point k-mesh for the density and further k-points of its own for the field's response): 3.0 min on 16 vCPUs (Intel Xeon).", "pydefect, finite-size charge corrections, 188 runs: 2 to 4 s each on 4 vCPUs, summing to 7.9 min.", "Its runs, timed or not, include those on the perfect crystal, and any on an element, but not those behind its hull of competing phases."]}}